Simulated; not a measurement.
{"series": "H₂ molecules in amorphous In–Ga–Zn oxide (In:Ga:Zn = 2:1:3)", "what_changes": "the site", "about": "These values are gathered from the members' own records, and the series may have further members that aren't given here. A pair of members is compared in the methods that have both. The methods disagree on it if two put it in opposite orders, each by more than any stated margin, and it's otherwise too close to tell if one is within that margin. Signs are counted likewise. A percentage is null where the mean size is within the margin. Agreement between methods doesn't show that they're right.", "quantities": [{"quantity": "the formation energy at charge 0, where H₂ stays whole, in eV", "methods_and_checks": ["Plane-wave PAW DFT, in periodic amorphous cells of about 72 metal atoms that a learned potential quenched and r²SCAN relaxed. r²SCAN found the structures, and the hybrids are single points there. DD-PBE0 has 1/ε∞ of exact exchange, and HISS is a double range-separated hybrid. \"HSE06, relaxed\" is no single point, but has each structure converged again in HSE06. At each charge DFT relaxed starting structures about the site, and for a full shell that stayed there a learned potential proposed more. The lowest form at the site was taken, which needn't be the lowest in the cell. Where hops were searched, it then settled, step by step, into any lower minimum that it reaches with its electrons kept, either over less than 0.2 eV or, if that minimum is no hop away, by a way no higher than its lowest hop. Values are for the settled form unless they say otherwise. Only intact H₂ was searched, and a split pair may lie lower. Its turning is treated as a harmonic vibration, which is crude in a wide void. A formation energy has the Fermi level at the conduction edge, counts O from ½O₂ and H from ½H₂ at rest, and has Kumagai and Oba's correction for a charge's images. A level (q/q′) is the Fermi level at which those charges tie. Levels are counted from the same method's conduction edge in the perfect cell, with its atoms at rest, so a negative one is in the gap and a positive one in the band. A site that has no such form, as one that traps nothing, has no value. From each method's conduction edge, 29 levels lay on average 0.57 eV higher in r²SCAN than in the RPA with G₀W₀'s edge, and 0.40 higher in HSE06 (19 and 14% of G₀W₀'s gap). DD-PBE0's and HISS's differed from the RPA's by 2 and 5% of it (root mean squares), though their gaps are 17% wider. In a larger sample r²SCAN's offset from the RPA was about 60% greater in Ga₂O₃ than in In-rich films, and HSE06's 35% (from seven and eight levels), so both probably understate a fall in levels with Ga. Shallow forms may ionise in a larger cell, and are commonest in films with little Ga. We found no measured energy of H₂ in such a film, so that is unchecked. In crystalline ZnO, r²SCAN's harmonic H–H stretch was 1.4% under the one that measured lines imply."], "members": [{"member": "cell 2, site 135", "r²SCAN": 0.19, "HSE06": 0.29, "DD-PBE0": 0.28, "HISS": 0.23, "HSE06, relaxed": 0.3}, {"member": "cell 3, site 130", "r²SCAN": 0.27, "HSE06": 0.39, "DD-PBE0": 0.37, "HISS": 0.3, "HSE06, relaxed": 0.39}, {"member": "cell 4, site 134", "r²SCAN": 0.14, "HSE06": 0.25, "DD-PBE0": 0.24, "HISS": 0.17, "HSE06, relaxed": 0.28}, {"member": "cell 5, site 91", "r²SCAN": 0.19, "HSE06": 0.31, "DD-PBE0": 0.3, "HISS": 0.27, "HSE06, relaxed": 0.31}, {"member": "cell 6, site 131", "r²SCAN": 0.52, "HSE06": 0.62, "DD-PBE0": 0.61, "HISS": 0.53, "HSE06, relaxed": 0.63}, {"member": "cell 7, site 149", "r²SCAN": 0.05, "HSE06": 0.14, "DD-PBE0": 0.13, "HISS": 0.08, "HSE06, relaxed": 0.14}], "agreement": {"margin": 0.05, "all methods": {"on_each_member's_sign": {"agree": 5, "disagree": 0, "too_close_to_tell": 1}, "on_each_pair's_order": {"agree": 11, "disagree": 0, "too_close_to_tell": 4}}, "HSE06 against r²SCAN": {"on_each_member's_sign": {"agree": 5, "disagree": 0, "too_close_to_tell": 1}, "on_each_pair's_order": {"agree": 12, "disagree": 0, "too_close_to_tell": 3}, "mean_difference": 0.107, "mean_absolute_difference_as_percent_of_the_mean_size": 47.1, "mean_absolute_difference_in_changes_between_members_as_percent_of_their_mean_size": 8.0}, "DD-PBE0 against r²SCAN": {"on_each_member's_sign": {"agree": 5, "disagree": 0, "too_close_to_tell": 1}, "on_each_pair's_order": {"agree": 12, "disagree": 0, "too_close_to_tell": 3}, "mean_difference": 0.095, "mean_absolute_difference_as_percent_of_the_mean_size": 41.9, "mean_absolute_difference_in_changes_between_members_as_percent_of_their_mean_size": 6.9}, "HISS against r²SCAN": {"on_each_member's_sign": {"agree": 5, "disagree": 0, "too_close_to_tell": 1}, "on_each_pair's_order": {"agree": 11, "disagree": 0, "too_close_to_tell": 4}, "mean_difference": 0.0367, "mean_absolute_difference_as_percent_of_the_mean_size": 16.2, "mean_absolute_difference_in_changes_between_members_as_percent_of_their_mean_size": 13.9}, "HSE06, relaxed against r²SCAN": {"on_each_member's_sign": {"agree": 5, "disagree": 0, "too_close_to_tell": 1}, "on_each_pair's_order": {"agree": 12, "disagree": 0, "too_close_to_tell": 3}, "mean_difference": 0.115, "mean_absolute_difference_as_percent_of_the_mean_size": 50.7, "mean_absolute_difference_in_changes_between_members_as_percent_of_their_mean_size": 10.6}}}, {"quantity": "the barrier of the lowest hop found at charge 0 (from H₂ to one H on metal and a hydroxyl), in eV", "methods_and_checks": ["Plane-wave PAW DFT, in periodic amorphous cells of about 72 metal atoms that a learned potential quenched and r²SCAN relaxed. r²SCAN found the structures, and the hybrids are single points there. DD-PBE0 has 1/ε∞ of exact exchange, and HISS is a double range-separated hybrid. \"HSE06, relaxed\" is no single point, but has each structure converged again in HSE06. At each charge DFT relaxed starting structures about the site, and for a full shell that stayed there a learned potential proposed more. The lowest form at the site was taken, which needn't be the lowest in the cell. Where hops were searched, it then settled, step by step, into any lower minimum that it reaches with its electrons kept, either over less than 0.2 eV or, if that minimum is no hop away, by a way no higher than its lowest hop. Values are for the settled form unless they say otherwise. Only intact H₂ was searched, and a split pair may lie lower. Its turning is treated as a harmonic vibration, which is crude in a wide void. A hop moves an O or H by over 1.5 Å to another site, or changes what an H is bonded to. It keeps any trapped electrons at every minimum and saddle on its way, and in r²SCAN has a barrier back of at least 0.15 eV. Its barrier is r²SCAN's highest saddle over the start, with no zero-point energy or correction for images. Where it has several, those within 0.1 eV of that one were tested too, and some lower ones, as where its prefactor is large. Its rate adds the waiting time over any of them that lengthens the wait by a quarter or more in some method. An untested one may still be the slowest. A rate is along that one way, and counts no time in any minimum but the start. A hop's end may fall further. A single hop may be undone, so these aren't the activation energies of diffusion. A hop is a site's lowest of its sort in r²SCAN, even where the defect would sooner ionise. A site has no value where none of that sort was converged, and may have none where its search suggests a lower one, so those that have one needn't be typical. Nor has it one in a method in which the hop is shallow, with a filled level at its start or a counted saddle over the conduction edge or within 0.3 eV of it. Against the RPA at the same structures, 36 barriers of defects with H were on average 12% lower in r²SCAN, and 7 to 8% in HSE06 and DD-PBE0, while HISS's scattered by 12%. For 24 of bare vacancies, the root mean square difference was 5% in HSE06 and DD-PBE0, 10% in r²SCAN and 14% in HISS. Converged again in cells eight times as large, in r²SCAN at the lower cutoff, 61 barriers moved by 0.10 eV (root mean square; 12% of their mean), and most where the defect rearranges the film widely. Nine more had saddles whose filled level lay over r²SCAN's conduction edge or within 0.3 eV of it, and at least four of those ionised. Even with their electrons kept at the defect, the nine fell by 25% on average (17% in HSE06 at those structures), and two by over 75%. We found no measured barrier or rate that is known to be this defect's, so these values are unchecked. Models of films' anneals and transistors' drift that were built on like calculations have missed their tests against measurements."], "members": [{"member": "cell 2, site 135", "r²SCAN": 0.32, "HSE06": 0.34, "DD-PBE0": 0.35, "HISS": 0.42, "HSE06, relaxed": 0.34}, {"member": "cell 3, site 130", "r²SCAN": 0.69, "HSE06": 0.67, "DD-PBE0": 0.67, "HISS": 0.75, "HSE06, relaxed": 0.67}, {"member": "cell 4, site 134", "r²SCAN": 0.34, "HSE06": 0.34, "DD-PBE0": 0.35, "HISS": 0.4, "HSE06, relaxed": 0.34}, {"member": "cell 5, site 91", "r²SCAN": 0.41, "HSE06": 0.43, "DD-PBE0": 0.44, "HISS": 0.47, "HSE06, relaxed": 0.44}, {"member": "cell 6, site 131", "r²SCAN": 0.82, "HSE06": 0.77, "DD-PBE0": 0.77, "HISS": 0.77, "HSE06, relaxed": 0.77}, {"member": "cell 7, site 149", "r²SCAN": 0.47, "HSE06": 0.48, "DD-PBE0": 0.49, "HISS": 0.55, "HSE06, relaxed": 0.48}], "agreement": {"margin": 0.05, "all methods": {"on_each_member's_sign": {"agree": 6, "disagree": 0}, "on_each_pair's_order": {"agree": 11, "disagree": 0, "too_close_to_tell": 4}}, "HSE06 against r²SCAN": {"on_each_member's_sign": {"agree": 6, "disagree": 0}, "on_each_pair's_order": {"agree": 13, "disagree": 0, "too_close_to_tell": 2}, "mean_difference": -0.00333, "mean_absolute_difference_as_percent_of_the_mean_size": 3.9, "mean_absolute_difference_in_changes_between_members_as_percent_of_their_mean_size": 13.3}, "DD-PBE0 against r²SCAN": {"on_each_member's_sign": {"agree": 6, "disagree": 0}, "on_each_pair's_order": {"agree": 13, "disagree": 0, "too_close_to_tell": 2}, "mean_difference": 0.00333, "mean_absolute_difference_as_percent_of_the_mean_size": 5.2, "mean_absolute_difference_in_changes_between_members_as_percent_of_their_mean_size": 15.5}, "HISS against r²SCAN": {"on_each_member's_sign": {"agree": 6, "disagree": 0}, "on_each_pair's_order": {"agree": 12, "disagree": 0, "too_close_to_tell": 3}, "mean_difference": 0.0517, "mean_absolute_difference_as_percent_of_the_mean_size": 13.4, "mean_absolute_difference_in_changes_between_members_as_percent_of_their_mean_size": 22.4}, "HSE06, relaxed against r²SCAN": {"on_each_member's_sign": {"agree": 6, "disagree": 0}, "on_each_pair's_order": {"agree": 13, "disagree": 0, "too_close_to_tell": 2}, "mean_difference": -0.00167, "mean_absolute_difference_as_percent_of_the_mean_size": 4.3, "mean_absolute_difference_in_changes_between_members_as_percent_of_their_mean_size": 14.7}}}, {"quantity": "the barrier of the lowest hop found at charge 0 (H₂ moves to another place), in eV", "methods_and_checks": ["Plane-wave PAW DFT, in periodic amorphous cells of about 72 metal atoms that a learned potential quenched and r²SCAN relaxed. r²SCAN found the structures, and the hybrids are single points there. DD-PBE0 has 1/ε∞ of exact exchange, and HISS is a double range-separated hybrid. \"HSE06, relaxed\" is no single point, but has each structure converged again in HSE06. At each charge DFT relaxed starting structures about the site, and for a full shell that stayed there a learned potential proposed more. The lowest form at the site was taken, which needn't be the lowest in the cell. Where hops were searched, it then settled, step by step, into any lower minimum that it reaches with its electrons kept, either over less than 0.2 eV or, if that minimum is no hop away, by a way no higher than its lowest hop. Values are for the settled form unless they say otherwise. Only intact H₂ was searched, and a split pair may lie lower. Its turning is treated as a harmonic vibration, which is crude in a wide void. A hop moves an O or H by over 1.5 Å to another site, or changes what an H is bonded to. It keeps any trapped electrons at every minimum and saddle on its way, and in r²SCAN has a barrier back of at least 0.15 eV. Its barrier is r²SCAN's highest saddle over the start, with no zero-point energy or correction for images. Where it has several, those within 0.1 eV of that one were tested too, and some lower ones, as where its prefactor is large. Its rate adds the waiting time over any of them that lengthens the wait by a quarter or more in some method. An untested one may still be the slowest. A rate is along that one way, and counts no time in any minimum but the start. A hop's end may fall further. A single hop may be undone, so these aren't the activation energies of diffusion. A hop is a site's lowest of its sort in r²SCAN, even where the defect would sooner ionise. A site has no value where none of that sort was converged, and may have none where its search suggests a lower one, so those that have one needn't be typical. Nor has it one in a method in which the hop is shallow, with a filled level at its start or a counted saddle over the conduction edge or within 0.3 eV of it. Against the RPA at the same structures, 36 barriers of defects with H were on average 12% lower in r²SCAN, and 7 to 8% in HSE06 and DD-PBE0, while HISS's scattered by 12%. For 24 of bare vacancies, the root mean square difference was 5% in HSE06 and DD-PBE0, 10% in r²SCAN and 14% in HISS. Converged again in cells eight times as large, in r²SCAN at the lower cutoff, 61 barriers moved by 0.10 eV (root mean square; 12% of their mean), and most where the defect rearranges the film widely. Nine more had saddles whose filled level lay over r²SCAN's conduction edge or within 0.3 eV of it, and at least four of those ionised. Even with their electrons kept at the defect, the nine fell by 25% on average (17% in HSE06 at those structures), and two by over 75%. We found no measured barrier or rate that is known to be this defect's, so these values are unchecked. Models of films' anneals and transistors' drift that were built on like calculations have missed their tests against measurements."], "members": [{"member": "cell 2, site 135", "r²SCAN": 0.5, "HSE06": 0.48, "DD-PBE0": 0.48, "HISS": 0.47, "HSE06, relaxed": 0.48}, {"member": "cell 3, site 130", "r²SCAN": 1.17, "HSE06": 1.16, "DD-PBE0": 1.16, "HISS": 1.21, "HSE06, relaxed": 1.16}, {"member": "cell 4, site 134", "r²SCAN": 1.49, "HSE06": 1.49, "DD-PBE0": 1.49, "HISS": 1.5, "HSE06, relaxed": 1.49}, {"member": "cell 5, site 91", "r²SCAN": 1.01, "HSE06": 0.97, "DD-PBE0": 0.96, "HISS": 0.92, "HSE06, relaxed": 0.97}, {"member": "cell 6, site 131", "r²SCAN": 0.76, "HSE06": 0.75, "DD-PBE0": 0.75, "HISS": 0.77, "HSE06, relaxed": 0.75}, {"member": "cell 7, site 149", "r²SCAN": 1.27, "HSE06": 1.31, "DD-PBE0": 1.31, "HISS": 1.36, "HSE06, relaxed": 1.31}], "agreement": {"margin": 0.05, "all methods": {"on_each_member's_sign": {"agree": 6, "disagree": 0}, "on_each_pair's_order": {"agree": 15, "disagree": 0}}, "HSE06 against r²SCAN": {"on_each_member's_sign": {"agree": 6, "disagree": 0}, "on_each_pair's_order": {"agree": 15, "disagree": 0}, "mean_difference": -0.00667, "mean_absolute_difference_as_percent_of_the_mean_size": 1.9, "mean_absolute_difference_in_changes_between_members_as_percent_of_their_mean_size": 6.9}, "DD-PBE0 against r²SCAN": {"on_each_member's_sign": {"agree": 6, "disagree": 0}, "on_each_pair's_order": {"agree": 15, "disagree": 0}, "mean_difference": -0.00833, "mean_absolute_difference_as_percent_of_the_mean_size": 2.1, "mean_absolute_difference_in_changes_between_members_as_percent_of_their_mean_size": 7.7}, "HISS against r²SCAN": {"on_each_member's_sign": {"agree": 6, "disagree": 0}, "on_each_pair's_order": {"agree": 15, "disagree": 0}, "mean_difference": 0.005, "mean_absolute_difference_as_percent_of_the_mean_size": 4.4, "mean_absolute_difference_in_changes_between_members_as_percent_of_their_mean_size": 16.7}, "HSE06, relaxed against r²SCAN": {"on_each_member's_sign": {"agree": 6, "disagree": 0}, "on_each_pair's_order": {"agree": 15, "disagree": 0}, "mean_difference": -0.00667, "mean_absolute_difference_as_percent_of_the_mean_size": 1.9, "mean_absolute_difference_in_changes_between_members_as_percent_of_their_mean_size": 6.9}}}]}